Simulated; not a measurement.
{"material": "amorphous Sn₄₂Zn₂₇Al₂₅Ga₆ oxide", "family": "amorphous oxide semiconductors", "design": {"base": "Sn", "second": "Zn", "second_percent": 27, "third": "Ga", "third_percent": 6, "fourth": "Al", "fourth_percent": 25}, "nominal_atomic_percent": {"Al": 9.71, "Ga": 2.33, "O": 61.17, "Sn": 16.31, "Zn": 10.49}, "method": "One cell of this glass, which learned potentials quenched from the melt and DFT then relaxed. One cell's values scatter about the glass's. Springs kept the hot anions from pairing. So fast a quench leaves more disorder than a real glass has, and the composition may really crystallise or unmix. VASP then calculated the cells in r²SCAN+rVV10 at one k-point, without spin. A cell counts as relaxed if no force is over 0.15 eV/Å. A learned potential proposes how the ions follow a strain or a field, and directions in which it slides are pinned. That can leave one cell's modulus a fifth too high. The moduli are Voigt's averages, an upper bound. Neighbours are counted within 1.32 times the cation's usual distance to its three nearest anions, and their means are over the cations. The mean bond length averages each kind of bond's median. The formation energy is from the elements' crystals and molecules, whose runs had their own cutoff and k-meshes, with no correction. The electrons' responses are plain r²SCAN's. The spectrum is of independent electrons on a finer mesh, with the empty bands raised by HSE06's shift. Tauc's line is fitted where α is 30,000 to 200,000 per cm, and no gap is given where it ends well below the cells' lowest transitions. The index is at 633 nm, from ε∞ in a finite field, with that spectrum's dispersion.", "check_against_measurements": {"summary": "Against measurements on dense films and bulk glasses of oxides and oxynitrides, this method's mean error, and its root-mean-square error in a change, were: density 1% low and 5% (45 cases); Young's modulus 18% low and 21% (29 cases); index 1% high and 3% (34 cases); dielectric constant κ 3% low and 37% (76 cases); Tauc gap 13% low and 23% (31 cases, and 1 with no value). Over amorphous materials of all sorts, they were 1% high and 2% for 50 bond lengths, and 1% high and 13% for 53 coordination numbers. No formation energy or thermal conductivity was compared.", "properties": {"density": {"bar": "met", "least_change_taken_as_resolved": "12%"}, "Young's modulus": {"bar": "missed, with an error in a change of 21% (23% among films), against a bar of 11% and 64% for predicting no change", "least_change_taken_as_resolved": "26%"}, "refractive index": {"bar": "missed, with an error in a change of 4.1% among films, against a bar of 3.5% and 19% for predicting no change", "least_change_taken_as_resolved": "7%"}, "dielectric constant κ": {"bar": "missed, with an error in a change of 37% (45% among films), against a bar of 15% and 90% for predicting no change", "least_change_taken_as_resolved": "57%"}, "mean bond length": {"bar": "missed, with an error in a change of 2.7% among films, against a bar of 2% and 22% for predicting no change", "least_change_taken_as_resolved": "4%"}, "mean coordination number": {"bar": "missed, with an error in a change of 13% (15% among films), against a bar of 10% and 69% for predicting no change", "least_change_taken_as_resolved": "17%"}}}, "atoms_in_the_cell": {"Al": 10, "Ga": 2, "O": 60, "Sn": 16, "Zn": 10}, "density_g_per_cm3": 5.461, "youngs_modulus_gpa": 106.187, "mean_coordination": 4.974, "mean_bond_length_angstrom": 1.978, "formation_energy_ev_per_atom": -2.096, "bulk_modulus_gpa": 78.061, "shear_modulus_gpa": 41.698, "failures": [], "structure_from_the_learned_potential": {"cubic_cell_side_angstrom": 10.617, "positions_angstrom": {"Al": [[1.206, 2.548, 9.334], [10.463, 9.989, 5.495], [0.242, 3.943, 1.387], [3.519, 6.527, 7.526], [3.114, 4.108, 0.662], [8.085, 5.71, 5.29], [8.399, 2.311, 5.086], [3.156, 0.926, 0.297], [9.527, 5.482, 7.918], [10.059, 1.456, 7.118]], "Ga": [[2.37, 6.176, 2.498], [8.747, 5.397, 10.46]], "O": [[7.271, 2.456, 10.397], [3.696, 9.376, 3.675], [6.701, 10.025, 1.241], [8.302, 4.068, 4.778], [0.253, 8.368, 6.162], [8.693, 4.229, 8.956], [0.338, 9.056, 8.831], [3.611, 10.086, 1.169], [1.468, 0.296, 2.856], [3.126, 2.401, 1.314], [5.085, 7.046, 6.672], [9.483, 0.942, 8.987], [9.27, 10.454, 6.732], [4.708, 1.219, 10.121], [5.201, 4.169, 4.422], [1.582, 0.934, 10.115], [5.717, 7.457, 1.896], [5.316, 1.396, 2.641], [8.418, 1.991, 3.248], [4.774, 3.937, 10.505], [3.207, 4.856, 6.913], [1.208, 7.606, 3.308], [5.981, 3.761, 7.615], [6.741, 0.723, 8.183], [0.494, 2.814, 2.687], [10.074, 6.234, 9.455], [9.284, 4.742, 1.455], [4.662, 5.929, 8.814], [3.03, 2.561, 4.791], [5.684, 8.441, 9.538], [7.992, 6.021, 7.076], [3.767, 4.918, 2.163], [8.703, 2.548, 6.902], [10.144, 1.434, 5.171], [0.121, 5.456, 6.708], [9.644, 0.594, 1.181], [6.851, 1.431, 5.346], [0.872, 2.304, 7.651], [7.319, 6.47, 10.008], [0.027, 3.105, 10.485], [6.76, 6.343, 4.322], [4.739, 9.99, 6.382], [2.724, 7.641, 6.209], [9.309, 6.736, 4.471], [1.655, 5.263, 4.168], [8.636, 9.151, 10.067], [9.818, 9.745, 3.85], [0.605, 8.792, 0.928], [8.457, 7.609, 1.842], [6.229, 9.115, 4.221], [2.488, 3.736, 9.559], [3.816, 1.962, 7.652], [1.567, 5.041, 1.157], [3.24, 9.735, 8.808], [2.403, 7.286, 8.74], [7.214, 8.674, 7.22], [2.882, 7.503, 1.197], [6.497, 4.102, 2.001], [1.426, 10.572, 6.292], [3.973, 6.56, 4.081]], "Sn": [[4.745, 0.269, 8.238], [0.544, 6.654, 5.206], [4.472, 8.255, 5.197], [5.277, 9.956, 2.521], [8.24, 9.925, 8.326], [5.664, 2.512, 0.966], [7.422, 2.751, 8.376], [4.23, 3.849, 8.496], [5.506, 5.657, 2.9], [2.193, 9.125, 2.265], [10.154, 1.034, 3.075], [7.073, 8.207, 0.505], [1.814, 8.979, 7.504], [6.431, 6.953, 8.173], [3.362, 4.574, 4.95], [10.547, 10.261, 10.331]], "Zn": [[7.622, 7.873, 3.55], [8.233, 3.899, 2.847], [9.056, 2.08, 0.149], [5.476, 2.297, 4.41], [6.66, 10.23, 5.823], [10.051, 8.23, 2.572], [3.842, 8.008, 10.126], [0.873, 7.355, 10.002], [2.312, 1.704, 6.396], [2.317, 2.088, 3.069]]}}, "structure_relaxed_by_dft": {"cubic_cell_side_angstrom": 10.605, "positions_angstrom": {"Al": [[1.199, 2.551, 9.319], [10.446, 9.97, 5.478], [0.247, 3.943, 1.397], [3.504, 6.513, 7.515], [3.112, 4.107, 0.655], [8.066, 5.706, 5.286], [8.374, 2.312, 5.08], [3.151, 0.923, 0.289], [9.514, 5.473, 7.916], [10.056, 1.457, 7.09]], "Ga": [[2.374, 6.171, 2.501], [8.731, 5.395, 10.459]], "O": [[7.255, 2.43, 10.382], [3.689, 9.363, 3.673], [6.694, 10.029, 1.231], [8.288, 4.068, 4.775], [0.241, 8.355, 6.156], [8.678, 4.221, 8.951], [0.322, 9.048, 8.815], [3.603, 10.078, 1.171], [1.466, 0.293, 2.874], [3.124, 2.399, 1.302], [5.071, 7.037, 6.664], [9.471, 0.947, 8.972], [9.256, 10.441, 6.713], [4.706, 1.207, 10.11], [5.21, 4.184, 4.418], [1.577, 0.94, 10.101], [5.672, 7.477, 1.871], [5.305, 1.392, 2.645], [8.405, 1.984, 3.246], [4.771, 3.925, 10.485], [3.207, 4.841, 6.9], [1.209, 7.599, 3.314], [5.988, 3.77, 7.61], [6.742, 0.703, 8.171], [0.504, 2.808, 2.691], [10.059, 6.238, 9.448], [9.282, 4.742, 1.469], [4.654, 5.923, 8.801], [3.08, 2.541, 4.779], [5.673, 8.46, 9.51], [7.983, 6.015, 7.069], [3.776, 4.909, 2.153], [8.694, 2.542, 6.887], [10.131, 1.426, 5.161], [0.117, 5.444, 6.698], [9.635, 0.598, 1.18], [6.822, 1.448, 5.349], [0.885, 2.288, 7.635], [7.297, 6.471, 9.997], [0.033, 3.109, 10.481], [6.746, 6.362, 4.321], [4.727, 9.963, 6.385], [2.71, 7.616, 6.195], [9.297, 6.729, 4.466], [1.65, 5.239, 4.165], [8.621, 9.139, 10.065], [9.791, 9.722, 3.837], [0.601, 8.791, 0.933], [8.428, 7.586, 1.848], [6.233, 9.122, 4.223], [2.484, 3.734, 9.543], [3.841, 1.949, 7.638], [1.569, 5.039, 1.148], [3.219, 9.723, 8.804], [2.395, 7.273, 8.728], [7.217, 8.654, 7.207], [2.859, 7.495, 1.18], [6.494, 4.119, 1.977], [1.427, 10.549, 6.269], [3.96, 6.563, 4.06]], "Sn": [[4.75, 0.242, 8.245], [0.55, 6.646, 5.2], [4.474, 8.246, 5.189], [5.276, 9.942, 2.522], [8.252, 9.9, 8.313], [5.656, 2.508, 0.971], [7.419, 2.733, 8.364], [4.231, 3.839, 8.481], [5.509, 5.672, 2.888], [2.19, 9.116, 2.269], [10.141, 1.03, 3.072], [7.058, 8.204, 0.506], [1.802, 8.96, 7.495], [6.418, 6.945, 8.161], [3.367, 4.569, 4.938], [10.53, 10.252, 10.318]], "Zn": [[7.666, 7.898, 3.596], [8.213, 3.895, 2.843], [9.041, 2.094, 0.161], [5.418, 2.294, 4.424], [6.658, 10.237, 5.835], [10.04, 8.205, 2.545], [3.839, 8.001, 10.121], [0.889, 7.329, 10.021], [2.338, 1.677, 6.383], [2.329, 2.08, 3.062]]}}, "run_times": ["melt and quench on the learned potential PET-MAD-S 1.6 (with VASP's single points, to correct its pressure), 6 runs (98 to 103 atoms): 1,776 to 4,521 s each on 16 vCPUs (AMD EPYC, Intel Xeon).", "r²SCAN+rVV10 relaxation in VASP, 6 runs (98 to 103 atoms): 492 to 1,214 s each on 16 vCPUs (AMD EPYC, Intel Xeon).", "r²SCAN response to a field in VASP, 4 runs (98 to 103 atoms): 1,268 to 3,019 s each on 16 vCPUs (AMD EPYC, Intel Xeon).", "r²SCAN+rVV10 force constants in VASP, 4 runs (98 to 103 atoms): 1,250 to 1,670 s each on 16 vCPUs (AMD EPYC, Intel Xeon).", "r²SCAN+rVV10 elastic constants in VASP, 6 runs (98 to 103 atoms): 1,809 to 2,924 s each on 16 vCPUs (AMD EPYC, Intel Xeon).", "HSE06 levels in VASP, 4 runs (98 to 103 atoms): 164 to 378 s each on 16 vCPUs (AMD EPYC, Intel Xeon).", "r²SCAN optical spectrum in VASP, 4 runs (98 to 103 atoms): 1,134 to 2,255 s each on 16 vCPUs (AMD EPYC, Intel Xeon)."]}